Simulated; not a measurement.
{"title": "First ligand exchange, on β-Si₃N₄(0001) with 6.0 NH₂ and 6.0 NH per nm²: [Cu(iPr-amd)]₂ binds at N–H and loses iPr-amd as HiPr-amd", "sort": "first ligand exchange", "process": "Steps of this sort occur in a precursor's half-cycle of atomic layer deposition. These molecules and this surface are one of many combinations that were calculated for comparison, and need not be a working process.", "equation": "N–H* + [Cu(iPr-amd)]₂ → N–Cu₂(iPr-amd)* + HiPr-amd", "notation": "A star marks what is bound to the surface. iPr-amd is N,N'-diisopropylacetamidinato.", "surface": "β-Si₃N₄(0001) with 6.0 NH₂ and 6.0 NH per nm²", "molecules": ["[Cu(iPr-amd)]₂, (N,N'-diisopropylacetamidinato)copper dimer", "HiPr-amd, N,N'-diisopropylacetamidine"], "series": [{"series": "on several surfaces: [Cu(iPr-amd)]₂ binds at X–H and loses iPr-amd as HiPr-amd", "what_changes": "the surface", "here": "β-Si₃N₄(0001) with 6.0 NH₂ and 6.0 NH per nm²"}], "method": {"slab": "The slab was cut from the bulk crystal, with five atomic planes. Its lowest layers are held at the bulk's places, and their cut bonds are capped with H. Its top was annealed with the learned potential PET-MAD-S 1.6, and r²SCAN+rVV10 then chose among several forms. The cell has r²SCAN+rVV10's own lattice constants. The crystal's own narrow channels run straight through the slab, to its held back. For this record DFT relaxed all but the 60 held atoms of the slab's 159 (Si₄₅N₆₉H₄₅), in a periodic cell of 13.16 by 13.16 Å at 120° (1.50 nm²) that is 27.5 Å high. Any DFT that went into making the slab beforehand, as for its lattice constants, was done in our DFT code, another plane-wave PAW code.", "dft": "Plane-wave PAW DFT in VASP 6.6.1, with a cutoff of 500 eV, the Γ point alone, Gaussian smearing of 0.01 eV and a dipole correction. Each gas is one molecule in a box, at the same cutoff. The PAW datasets are VASP's C_GW_new, Cu_GW, H_GW, N_GW_new and Si, whose projectors are applied in real space on slabs. Structures were converged on r²SCAN+rVV10's own forces, to 0.03 eV/Å unless a doubt says otherwise, by our optimiser, in which a learned potential only chooses the next point. Each energy is then a single point from a fresh start, with its total moment held at a whole number. Where a closed shell on a slab had orbitals that polarise easily, or a narrow gap, a start with opposed moments was tried too, and a triplet if that won, if the gap was narrow or, in r²SCAN+rVV10, if one atom had filled and empty levels close together. A molecule with a small gap was tried at other total moments. Other methods began from r²SCAN+rVV10's moments, and on a slab kept an open shell's total. The lowest state is given, and that search can miss a lower one. The values in HSE06-D3(BJ), rev-vdW-DF2 and RPBE are such single points on r²SCAN+rVV10's structures, and not those methods' own minima or saddles. RPBE has no dispersion term, so can put a state that dispersion binds, as it does a large adsorbed molecule, far too high. Short launches in RPBE start each run, seed its spins, and print the charges of r²SCAN+rVV10's orbitals, which they then hold still. Their energies and forces, of which VASP can warn, aren't used.", "search": "Paths were searched with the potential PET-MAD (PET-MAD-S 1.6, learned from r²SCAN without spin), with D3(BJ) added. From 18 choices of reacting atoms it relaxed 218 poses with the bonds half made, tried to climb from 32 of them to saddles, and drove the bonds from 20 other starts, and found 47 paths, repeats included. The choices were of these sorts: at an NH₂ bonded to one Si, with that group's own hydrogen; at an NH bonded to two Si, with that group's own hydrogen; at an NH₂ bonded to one Si, with the proton of a neighbour, an NH bonded to two Si; at an NH bonded to two Si, with the proton of a neighbour, an NH₂ bonded to one Si; at an NH bonded to two Si, with that group's own hydrogen, from a start that also touches an NH₂ bonded to one Si; at an NH₂ bonded to one Si, with that group's own hydrogen, from a start that also touches an NH bonded to two Si; at an NH₂ bonded to one Si, with that group's own hydrogen, from a start that also touches an NH₂ bonded to one Si. A second learned potential made 167 further searches for saddles and relaxed 200 poses of the adsorbed gas. 4 of the lowest paths were then tried in DFT. The record gives one that runs downhill from the gas if there is one, and otherwise the lowest, preferring those without side reactions. Each saddle has a negative curvature in DFT, and was followed down on both sides. A lower path, or another reaction altogether, may exist. Any barrier between the gas and the path's start wasn't searched for in DFT.", "zero_point_terms": "They are harmonic, from the vibrations of 15 atoms at and around the reacting bonds, with all the others held. Each is for r²SCAN+rVV10's own states, and needn't suit a method whose value is between others. None is given for a value whose free molecule isn't wholly among those atoms. DFT's are from central differences of 0.03 Å, which soften the turning of an X–H, so that a free H₂'s or HF's reads up to about 200i cm⁻¹. "}, "known_errors": ["This sort of step missed our check against measurements. Against 4 measured apparent activation energies, of silanes with silica's OH and of water with Al–CH₃, with zero-point terms added, r²SCAN+rVV10 was off by 0.27 eV on average (31% of their mean size), and too low in 2. On the same structures the error was 0.26 eV (30%) in HSE06-D3(BJ), 0.28 eV (33%) in rev-vdW-DF2, 0.48 eV (56%) in RPBE. Of 5 differences over 0.3 eV between those cases, r²SCAN+rVV10 had the right sign in 3, and was off by 0.45 eV (55%) on average. One reference was measured in supercritical CO₂, and one is our slope through two measured rates. No barrier of a metal precursor, or on a nitride, was checked. As a rough test of energies, one molecule's ligand exchanges in r²SCAN+rVV10 released this share of a whole cycle's measured heat, which includes the film's condensation: 72% for Al₂O₃. These checks, and any counts of repeated searches, are from calculations in our DFT code, another code. On our DFT code's structures for 81 cases, VASP's barriers and energies differed from that code's by a mean 0.016 eV in r²SCAN+rVV10 (1.4% of their mean size), by 0.009 eV or less in HSE06-D3(BJ) and RPBE (under 1%), and by 0.031 eV in rev-vdW-DF2 (3%). In the 38 quickest of 64 cases that were repeated whole, r²SCAN+rVV10's values differed by a median 0.013 eV (1%). But three of those searches ended with another path or site, and had values up to fourfold, or 1.5 eV, apart.", "In 97 random steps of this kind, searched with one potential, a second search with twice the tries found a path more than 0.1 eV lower, or one with no barrier, in 16, where barriers averaged 0.9 eV. Three slower ones hadn't ended, and neither search can find a mechanism that wasn't among its routes.", "In our DFT code, a finer k-mesh moved barriers and reaction energies by under 0.01 eV on average (under 1%), and by 0.17 eV at most.", "Energies are electronic ones, extrapolated to no smearing, with no zero-point, thermal or entropy terms and no spin–orbit coupling. They hold for this slab and coverage, and the slab's size wasn't varied for this case."], "doubts": ["Some of these results are doubtful; see the notes after them."], "reacting_bonds": {"site_and_mechanism": "at an NH₂ bonded to one Si, with that group's own hydrogen", "bonds_to_form": ["H137–N192", "Cu160–N134"], "bonds_to_break": ["N134–H137"], "bonds_free_to_break_or_stay": ["Cu160–N192", "Cu160–N195", "Cu188–N195"]}, "outcome": "Two saddles were found on the path. The path's largest rise is from the adsorbed complex to the products apart.", "values": [{"quantity": "barrier", "definition": "The energy of saddle 2 less that of the adsorbed complex. It's the path's largest rise from a minimum to a later saddle. The path itself starts 0.15 eV above the latter, and no barrier between those two was calculated.", "eV": {"r²SCAN+rVV10": 0.89, "HSE06-D3(BJ)": 0.87, "rev-vdW-DF2": 0.92, "RPBE": 1.49}, "agreement": "The slab's 3 methods with dispersion span 0.05 eV, or 6% of r²SCAN+rVV10's value.", "zero_point_term_to_add_eV": {"r²SCAN+rVV10": -0.13}}, {"quantity": "saddle's energy from the gas", "definition": "The energy of saddle 2 less that of the reactants apart. It's negative where the saddle lies below the gas's level.", "eV": {"r²SCAN+rVV10": -0.46, "HSE06-D3(BJ)": -0.58, "rev-vdW-DF2": -0.26, "RPBE": 2.28}, "agreement": "The slab's 3 methods with dispersion agree on the sign, and span 0.32 eV, or 70% of r²SCAN+rVV10's value. RPBE, without dispersion, has the opposite sign to r²SCAN+rVV10."}, {"quantity": "reverse barrier", "definition": "The energy of saddle 2 less that of the path's end. It's the largest such rise on the way back from the path's end.", "eV": {"r²SCAN+rVV10": 0.22, "HSE06-D3(BJ)": 0.24, "rev-vdW-DF2": 0.25, "RPBE": 0.57}, "agreement": "The slab's 3 methods with dispersion span 0.03 eV, or 14% of r²SCAN+rVV10's value.", "zero_point_term_to_add_eV": {"r²SCAN+rVV10": -0.13}}, {"quantity": "largest rise", "definition": "Each method's own largest rise from one state to a later one, between the reactants and the products, among the states that it calculated. In r²SCAN+rVV10 it's from the adsorbed complex to the products apart.", "eV": {"r²SCAN+rVV10": 1.79, "HSE06-D3(BJ)": 1.64, "rev-vdW-DF2": 1.65, "RPBE": 2.28}, "agreement": "The slab's 3 methods with dispersion span 0.15 eV, or 8% of r²SCAN+rVV10's value."}, {"quantity": "adsorption energy", "definition": "The energy of the adsorbed complex less that of the reactants apart. It's negative where the gas binds, before it reacts. Only places near the reacting sites were searched.", "eV": {"r²SCAN+rVV10": -1.34, "HSE06-D3(BJ)": -1.45, "rev-vdW-DF2": -1.18, "RPBE": 0.79}, "agreement": "The slab's 3 methods with dispersion agree on the sign, and span 0.27 eV, or 20% of r²SCAN+rVV10's value. RPBE, without dispersion, has the opposite sign to r²SCAN+rVV10."}, {"quantity": "reaction energy", "definition": "The energy of the products apart less that of the reactants apart. It's negative where the step releases energy. The surface after was relaxed from this path's end, and may not be in its lowest form.", "eV": {"r²SCAN+rVV10": 0.45, "HSE06-D3(BJ)": 0.19, "rev-vdW-DF2": 0.47, "RPBE": 1.01}, "agreement": "The slab's 3 methods with dispersion agree on the sign, and span 0.28 eV, or 62% of r²SCAN+rVV10's value. RPBE, without dispersion, has the same sign as r²SCAN+rVV10."}, {"quantity": "reaction energy to the lowest product found", "definition": "The same equation's energy, to the lowest product of a separate search over sites and conformers, which a learned potential proposed and DFT relaxed. No path to that product was calculated. This case's series take this value. Its route or site, before it relaxed: at an NH₂ bonded to one Si, with that group's own hydrogen. In it N134 is bonded to H140, Si86 and Cu160; Cu160 is bonded to N134, N167 and Cu188; Cu188 is bonded to N164, N152 and Cu160.", "eV": {"r²SCAN+rVV10": 0.06, "HSE06-D3(BJ)": -0.17, "rev-vdW-DF2": 0.11, "RPBE": 0.66}, "agreement": "The slab's 3 methods with dispersion disagree on the sign, and span 0.28 eV. RPBE, without dispersion, has the same sign as r²SCAN+rVV10."}, {"quantity": "reaction energy before anything leaves", "definition": "The energy of the path's end less that of the reactants apart.", "eV": {"r²SCAN+rVV10": -0.68, "HSE06-D3(BJ)": -0.82, "rev-vdW-DF2": -0.52, "RPBE": 1.72}, "agreement": "The slab's 3 methods with dispersion agree on the sign, and span 0.30 eV, or 44% of r²SCAN+rVV10's value. RPBE, without dispersion, has the opposite sign to r²SCAN+rVV10."}, {"quantity": "desorption energy of what leaves", "definition": "The energy of the products apart less that of the path's end. It includes the surface's relaxation afterwards, and no barrier to it was searched for.", "eV": {"r²SCAN+rVV10": 1.13, "HSE06-D3(BJ)": 1.0, "rev-vdW-DF2": 0.98, "RPBE": -0.71}, "agreement": "The slab's 3 methods with dispersion agree on the sign, and span 0.15 eV, or 13% of r²SCAN+rVV10's value. RPBE, without dispersion, has the opposite sign to r²SCAN+rVV10."}], "rate_constants": {"about": "log₁₀ of rates in s⁻¹ over one saddle at one site, by harmonic transition-state theory. Each takes its method's energies, and r²SCAN+rVV10's quantum vibrations of the atoms that the zero-point terms cover, with those under 50 cm⁻¹ raised to that. The spread is that of the methods with dispersion. It isn't the whole error, since tunnelling, other paths, anharmonic motion and the other atoms' entropy are left out. None is given where a barrier is too low for the theory, or from a molecule that the method binds by under 3kT. They haven't been checked against measurements, and aren't rates of growth or etching.", "tables": [{"of": "From the adsorbed complex over saddle 2. The molecule can desorb instead, so this doesn't rank gases by how readily they react. The products lie above this saddle, so the whole step can be far slower.", "rates": [{"celsius": 100, "log10_per_second": {"r²SCAN+rVV10": 2.4, "HSE06-D3(BJ)": 2.6, "rev-vdW-DF2": 1.9, "RPBE": null}, "spread_in_decades": 0.7}, {"celsius": 200, "log10_per_second": {"r²SCAN+rVV10": 4.6, "HSE06-D3(BJ)": 4.8, "rev-vdW-DF2": 4.2, "RPBE": null}, "spread_in_decades": 0.6}, {"celsius": 300, "log10_per_second": {"r²SCAN+rVV10": 6.0, "HSE06-D3(BJ)": 6.2, "rev-vdW-DF2": 5.7, "RPBE": null}, "spread_in_decades": 0.5}, {"celsius": 400, "log10_per_second": {"r²SCAN+rVV10": 7.0, "HSE06-D3(BJ)": 7.1, "rev-vdW-DF2": 6.8, "RPBE": null}, "spread_in_decades": 0.3}]}, {"of": "Backwards from the path's end over saddle 2. The molecule can desorb instead, so this doesn't rank gases by how readily they react.", "rates": [{"celsius": 100, "log10_per_second": {"r²SCAN+rVV10": 11.4, "HSE06-D3(BJ)": 11.2, "rev-vdW-DF2": 11.0, "RPBE": null}, "spread_in_decades": 0.4}, {"celsius": 200, "log10_per_second": {"r²SCAN+rVV10": 11.7, "HSE06-D3(BJ)": 11.6, "rev-vdW-DF2": 11.4, "RPBE": null}, "spread_in_decades": 0.3}, {"celsius": 300, "log10_per_second": {"r²SCAN+rVV10": 12.0, "HSE06-D3(BJ)": 11.8, "rev-vdW-DF2": 11.7, "RPBE": null}, "spread_in_decades": 0.3}, {"celsius": 400, "log10_per_second": {"r²SCAN+rVV10": 12.1, "HSE06-D3(BJ)": 12.0, "rev-vdW-DF2": 11.9, "RPBE": null}, "spread_in_decades": 0.2}]}]}, "notes": ["HSE06-D3(BJ)'s exact exchange is on VASP's coarser grid (PRECFOCK = Fast). "], "states": {"about": "All of these are r²SCAN+rVV10's, unless a key names another method. An atom's number is its place in the cell, and a bonded neighbour is any atom within about 1.3 times the sum of the covalent radii, which at a saddle can be a mere contact. Energies count from the surface before the step, with any arriving gas far away. An imaginary wavenumber is from DFT's curvature along a direction that the optimiser's model gave, so its size is roughly a lower limit. Stiff vibrations are the harmonic ones above 1300 cm⁻¹, of the atoms around the reacting bonds alone. A slab's gap and edges are those of the whole thin slab at its k-points, surface states and underside included, so they aren't the material's own. Where a molecule has no bound empty level, its LUMO is a state of its box. The dipole is the whole cell's, and is positive where its positive end is on top. Bader's charges are from VASP's smooth valence density, in basins that critic2 found, and in tests lay up to 0.23 e from those of our DFT code (about 6% of Si's, and 10% of H's). ", "in_order": [{"state": "the surface before the step", "is": "a minimum", "lengths_Å": {"N134–H137": 1.01}, "stiff_vibrations_per_cm": [1526, 3502, 3603], "bonded_neighbours_Å": {"N134": "H140 1.01, H137 1.01, Si86 1.73", "H137": "N134 1.01"}, "bader_charges_e": {"N134": -1.65, "H137": 0.41}, "gap_eV": {"r²SCAN+rVV10": 3.7, "HSE06-D3(BJ)": 4.14}, "band_edges_from_the_vacuum_eV": {"r²SCAN+rVV10": {"highest_filled": -4.24, "lowest_empty": -0.54}, "HSE06-D3(BJ)": {"highest_filled": -4.87, "lowest_empty": -0.73}}, "dipole_e_Å": 0.75}, {"state": "the arriving gas", "is": "a molecule of Cu₂C₁₆H₃₄N₄", "lengths_Å": {"Cu160–N192": 1.86, "Cu160–N195": 3.0, "Cu188–N195": 1.86}, "stiff_vibrations_per_cm": [1325, 1342, 1432, 1505, 3015, 3019], "bonded_neighbours_Å": {"Cu160": "N167 1.86, N192 1.86, Cu188 2.39", "Cu188": "N164 1.86, N195 1.86, Cu160 2.39", "N192": "C193 1.33, C190 1.46, Cu160 1.86", "N195": "C193 1.33, C196 1.46, Cu188 1.86"}, "bader_charges_e": {"Cu160": 0.51, "Cu188": 0.51, "N192": -1.29, "N195": -1.29}, "homo_lumo_gap_eV": {"r²SCAN+rVV10": 2.94, "HSE06-D3(BJ)": 3.94}}, {"state": "the adsorbed complex", "is": "a minimum off the path, the lowest that was found with the gas whole, which may lie at another site", "energy_eV": -1.34, "lengths_Å": {"Cu160–N192": 1.86, "Cu160–N195": 3.0, "Cu188–N195": 1.88, "Cu160–H137": 2.64, "N164–H155": 2.35}, "bonded_neighbours_Å": {"H137": "N134 1.02", "H155": "N152 1.02", "Cu160": "N192 1.86, N167 1.86, Cu188 2.40", "N164": "C165 1.34, C162 1.47, Cu188 1.88", "Cu188": "N195 1.88, N164 1.88, Cu160 2.40", "N192": "C193 1.33, C190 1.47, Cu160 1.86", "N195": "C193 1.34, C196 1.47, Cu188 1.88"}, "bader_charges_e": {"H137": 0.42, "H155": 0.45, "Cu160": 0.52, "N164": -1.27, "Cu188": 0.52, "N192": -1.28, "N195": -1.27, "sum over the atoms from the gas": 0.01}, "gap_eV": {"r²SCAN+rVV10": 2.82, "HSE06-D3(BJ)": 3.68}, "dipole_e_Å": 0.69}, {"state": "the path's start", "is": "a minimum", "energy_eV": -1.2, "lengths_Å": {"H137–N192": 2.82, "Cu160–N134": 3.41, "N134–H137": 1.02, "Cu160–N192": 1.87, "Cu160–N195": 3.03, "Cu188–N195": 1.87}}, {"state": "saddle 1", "is": "a saddle", "energy_eV": -0.84, "lengths_Å": {"H137–N192": 2.34, "Cu160–N134": 1.98, "N134–H137": 1.02, "Cu160–N192": 2.51, "Cu160–N195": 3.37, "Cu188–N195": 1.86}, "angles_deg": {"N134–H137–N192": 125, "Cu160–N192–H137": 56, "H137–N134–Cu160": 94, "N192–Cu160–N134": 84, "N195–Cu160–N134": 97}, "bonded_neighbours_Å": {"N134": "H137 1.02, H140 1.03, Si86 1.77, Cu160 1.98", "H137": "N134 1.02", "Cu160": "N167 1.92, N134 1.98, Cu188 2.49", "Cu188": "N195 1.86, N164 1.87, Cu160 2.49", "N192": "C193 1.32, C190 1.46", "N195": "C193 1.35, C196 1.47, Cu188 1.86"}, "bader_charges_e": {"N134": -1.63, "H137": 0.46, "Cu160": 0.56, "Cu188": 0.52, "N192": -1.31, "N195": -1.28}, "gap_eV": {"r²SCAN+rVV10": 2.64, "HSE06-D3(BJ)": 3.41}, "dipole_e_Å": 0.45}, {"state": "intermediate 1", "is": "a minimum", "energy_eV": -0.86, "lengths_Å": {"H137–N192": 2.21, "Cu160–N134": 1.93, "N134–H137": 1.03, "Cu160–N192": 2.93, "Cu160–N195": 3.63, "Cu188–N195": 1.87}}, {"state": "saddle 2", "is": "a saddle", "energy_eV": -0.46, "lengths_Å": {"H137–N192": 1.28, "Cu160–N134": 1.9, "N134–H137": 1.36, "Cu160–N192": 3.08, "Cu160–N195": 3.66, "Cu188–N195": 1.89}, "angles_deg": {"N134–H137–N192": 173, "Cu160–N192–H137": 40, "H137–N134–Cu160": 86, "N192–Cu160–N134": 58, "N195–Cu160–N134": 80}, "imaginary_wavenumber_per_cm": 1189, "stiff_vibrations_per_cm": [1326, 1346, 1417, 1511, 1644, 2964, 3024, 3366], "bonded_neighbours_Å": {"N134": "H140 1.03, H137 1.36, Si86 1.75, Cu160 1.90", "H137": "N192 1.28, N134 1.36", "Cu160": "N167 1.88, N134 1.90, Cu188 2.56", "Cu188": "N164 1.88, N195 1.89, Cu160 2.56", "N192": "H137 1.28, C193 1.33, C190 1.46", "N195": "C193 1.33, C196 1.48, Cu188 1.89"}, "bader_charges_e": {"N134": -1.69, "H137": 0.52, "Cu160": 0.52, "Cu188": 0.53, "N192": -1.33, "N195": -1.28}, "gap_eV": {"r²SCAN+rVV10": 3.04, "HSE06-D3(BJ)": 3.7}, "dipole_e_Å": 0.91}, {"state": "the path's end", "is": "a minimum", "energy_eV": -0.68, "lengths_Å": {"H137–N192": 1.03, "Cu160–N134": 1.85, "N134–H137": 2.14, "Cu160–N192": 3.26, "Cu160–N195": 3.75, "Cu188–N195": 1.89}, "bonded_neighbours_Å": {"N134": "H140 1.02, Si86 1.72, Cu160 1.85", "H137": "N192 1.03", "Cu160": "N134 1.85, N167 1.88, Cu188 2.59", "Cu188": "N164 1.88, N195 1.89, Cu160 2.59", "N192": "H137 1.03, C193 1.34, C190 1.46", "N195": "C193 1.32, C196 1.48, Cu188 1.89"}, "bader_charges_e": {"N134": -1.73, "H137": 0.51, "Cu160": 0.49, "Cu188": 0.53, "N192": -1.35, "N195": -1.27}, "gap_eV": {"r²SCAN+rVV10": 2.64, "HSE06-D3(BJ)": 3.33}, "dipole_e_Å": 1.26}, {"state": "the surface after the step", "is": "a minimum", "lengths_Å": {"Cu160–N134": 1.84}, "stiff_vibrations_per_cm": [3430], "bonded_neighbours_Å": {"N134": "H140 1.02, Si86 1.69, Cu160 1.84", "Cu160": "N134 1.84, N167 1.87, Cu188 2.63", "Cu188": "N164 1.86, N152 1.92, Cu160 2.63"}, "bader_charges_e": {"N134": -1.74, "Cu160": 0.49, "Cu188": 0.5}, "gap_eV": {"r²SCAN+rVV10": 2.97, "HSE06-D3(BJ)": 3.64}, "band_edges_from_the_vacuum_eV": {"r²SCAN+rVV10": {"highest_filled": -3.6, "lowest_empty": -0.63}, "HSE06-D3(BJ)": {"highest_filled": -4.38, "lowest_empty": -0.74}}, "dipole_e_Å": 0.7, "other_bonds_since_the_reactants": "N152–Cu188 formed"}, {"state": "the leaving gas", "is": "a molecule of C₈H₁₈N₂", "lengths_Å": {"H137–N192": 1.01}, "stiff_vibrations_per_cm": [1342, 1360, 1506, 1664, 2943, 3051, 3578], "bonded_neighbours_Å": {"H137": "N192 1.01", "N192": "H137 1.01, C193 1.37, C190 1.46", "N195": "C193 1.28, C196 1.45"}, "bader_charges_e": {"H137": 0.44, "N192": -1.31, "N195": -1.31}, "homo_lumo_gap_eV": {"r²SCAN+rVV10": 4.91, "HSE06-D3(BJ)": 5.2}}]}, "structures": {"about": "Positions in Å of the reacting groups and the atoms that hold them, with the vacuum along +z. The slab is periodic in its plane, so two bonded atoms may be printed a cell apart. The minima and saddles are r²SCAN+rVV10's.", "the path's start": "Si86 1.54 9.80 13.02; N134 2.11 8.98 14.42; H137 2.14 9.52 15.28; H140 1.80 8.03 14.58; Cu160 2.05 9.27 17.82; C161 -1.38 13.11 17.35; C162 -1.23 12.18 18.55; C163 -0.76 12.94 19.79; N164 -0.29 11.10 18.24; C165 -0.61 9.82 18.48; C166 -1.98 9.51 19.04; N167 0.28 8.85 18.25; C168 -0.13 7.44 18.38; C169 -1.08 7.01 17.26; C170 1.10 6.54 18.36; H171 -2.08 13.92 17.58; H172 -1.75 12.56 16.48; H173 -0.42 13.56 17.09; H174 -2.22 11.77 18.76; H175 -0.68 12.28 20.65; H176 0.24 13.36 19.61; H177 -1.44 13.76 20.03; H178 -2.16 10.10 19.93; H179 -2.76 9.75 18.31; H180 -2.08 8.46 19.31; H181 -0.62 7.28 19.35; H182 -2.02 7.56 17.30; H183 -1.30 5.94 17.32; H184 -0.61 7.22 16.29; H185 1.57 6.58 17.37; H186 0.81 5.50 18.55; H187 1.84 6.84 19.10; Cu188 1.46 11.59 17.81; C189 5.11 8.27 18.97; C190 4.86 8.73 17.53; C191 4.45 7.57 16.65; N192 3.83 9.79 17.52; C193 4.19 11.07 17.50; C194 5.66 11.42 17.40; N195 3.26 12.03 17.53; C196 3.64 13.45 17.59; C197 4.03 13.87 19.00; C198 2.49 14.31 17.08; H199 5.87 7.49 19.00; H200 5.44 9.10 19.60; H201 4.18 7.88 19.40; H202 5.80 9.12 17.13; H203 4.25 7.89 15.63; H204 3.55 7.08 17.05; H205 5.25 6.82 16.62; H206 6.07 11.08 16.45; H207 6.23 10.93 18.20; H208 5.84 12.49 17.47; H209 4.48 13.64 16.91; H210 4.87 13.27 19.38; H211 4.31 14.92 19.04; H212 3.18 13.71 19.68; H213 1.63 14.24 17.76; H214 2.80 15.36 17.03; H215 2.18 13.99 16.08", "saddle 1": "Si86 1.52 9.83 13.02; N134 1.92 8.97 14.51; H137 2.85 9.21 14.85; H140 1.91 7.97 14.30; Cu160 1.07 9.14 16.29; C161 -1.82 13.13 17.01; C162 -1.73 12.07 18.11; C163 -1.32 12.71 19.43; N164 -0.81 11.00 17.73; C165 -1.13 9.73 17.98; C166 -2.39 9.42 18.76; N167 -0.34 8.76 17.53; C168 -0.59 7.36 17.92; C169 -1.73 6.71 17.12; C170 0.68 6.56 17.73; H171 -2.54 13.90 17.29; H172 -2.13 12.68 16.07; H173 -0.85 13.61 16.86; H174 -2.74 11.66 18.22; H175 -1.25 11.97 20.23; H176 -0.33 13.17 19.32; H177 -2.03 13.49 19.74; H178 -2.51 10.10 19.60; H179 -3.27 9.53 18.12; H180 -2.39 8.41 19.15; H181 -0.84 7.32 18.99; H182 -2.69 7.21 17.29; H183 -1.84 5.66 17.40; H184 -1.51 6.77 16.05; H185 0.98 6.57 16.67; H186 0.54 5.51 18.03; H187 1.50 6.98 18.31; Cu188 0.99 11.38 17.38; C189 4.35 8.16 18.79; C190 4.37 8.58 17.32; C191 4.11 7.38 16.42; N192 3.40 9.64 17.08; C193 3.73 10.88 17.38; C194 5.15 11.29 17.74; N195 2.79 11.85 17.34; C196 3.14 13.23 17.70; C197 3.02 13.46 19.20; C198 2.24 14.20 16.95; H199 5.05 7.34 18.99; H200 4.61 9.00 19.44; H201 3.34 7.84 19.07; H202 5.40 8.90 17.08; H203 4.29 7.63 15.36; H204 3.08 7.02 16.52; H205 4.79 6.56 16.67; H206 5.60 11.84 16.90; H207 5.79 10.44 17.96; H208 5.17 11.95 18.60; H209 4.17 13.45 17.39; H210 3.64 12.77 19.78; H211 3.30 14.49 19.47; H212 1.98 13.30 19.51; H213 1.20 14.07 17.26; H214 2.54 15.24 17.16; H215 2.30 14.03 15.87", "saddle 2": "Si86 1.52 9.81 13.09; N134 1.94 9.03 14.59; H137 2.80 9.43 15.57; H140 2.07 8.03 14.41; Cu160 0.64 8.95 15.97; C161 -1.92 12.97 16.92; C162 -1.81 11.95 18.04; C163 -1.37 12.62 19.34; N164 -0.90 10.86 17.66; C165 -1.27 9.60 17.90; C166 -2.49 9.31 18.74; N167 -0.55 8.60 17.38; C168 -0.74 7.22 17.84; C169 -1.88 6.51 17.10; C170 0.57 6.46 17.66; H171 -2.66 13.74 17.18; H172 -2.22 12.50 15.98; H173 -0.96 13.48 16.76; H174 -2.82 11.55 18.18; H175 -1.26 11.89 20.15; H176 -0.40 13.10 19.19; H177 -2.09 13.38 19.65; H178 -2.56 9.99 19.59; H179 -3.40 9.45 18.14; H180 -2.50 8.29 19.12; H181 -0.96 7.21 18.91; H182 -2.84 7.00 17.28; H183 -1.96 5.46 17.41; H184 -1.70 6.53 16.02; H185 0.88 6.49 16.60; H186 0.46 5.42 17.96; H187 1.37 6.92 18.25; Cu188 0.89 11.18 17.20; C189 4.29 8.25 18.44; C190 4.47 8.59 16.95; C191 4.21 7.36 16.11; N192 3.58 9.67 16.55; C193 3.72 10.87 17.11; C194 5.09 11.31 17.61; N195 2.70 11.72 17.18; C196 2.95 13.09 17.68; C197 2.74 13.15 19.19; C198 2.06 14.09 16.97; H199 4.95 7.43 18.73; H200 4.51 9.11 19.08; H201 3.26 7.96 18.62; H202 5.53 8.85 16.78; H203 4.37 7.55 15.05; H204 3.18 7.00 16.24; H205 4.89 6.56 16.40; H206 5.50 12.05 16.92; H207 5.79 10.48 17.65; H208 5.05 11.77 18.60; H209 3.99 13.38 17.45; H210 3.40 12.46 19.73; H211 2.92 14.16 19.57; H212 1.72 12.87 19.43; H213 1.01 13.90 17.21; H214 2.30 15.11 17.29; H215 2.18 14.02 15.89", "the path's end": "Si86 1.52 9.79 13.09; N134 1.98 8.98 14.54; H137 3.12 9.54 16.26; H140 2.00 7.98 14.34; Cu160 0.88 9.02 16.03; C161 -1.71 12.98 17.05; C162 -1.50 12.02 18.21; C163 -0.99 12.75 19.45; N164 -0.59 10.93 17.83; C165 -0.95 9.67 18.06; C166 -2.14 9.37 18.94; N167 -0.25 8.68 17.50; C168 -0.45 7.29 17.91; C169 -1.63 6.63 17.19; C170 0.83 6.50 17.66; H171 -2.46 13.74 17.33; H172 -2.05 12.45 16.16; H173 -0.78 13.51 16.80; H174 -2.48 11.60 18.45; H175 -0.83 12.07 20.28; H176 -0.03 13.24 19.22; H177 -1.69 13.53 19.76; H178 -2.17 10.04 19.80; H179 -3.07 9.51 18.38; H180 -2.13 8.35 19.30; H181 -0.63 7.25 19.00; H182 -2.57 7.14 17.41; H183 -1.73 5.58 17.47; H184 -1.47 6.68 16.11; H185 1.09 6.54 16.59; H186 0.71 5.46 17.96; H187 1.66 6.93 18.22; Cu188 1.21 11.23 17.34; C189 4.62 8.29 18.71; C190 4.79 8.61 17.22; C191 4.42 7.42 16.36; N192 3.95 9.75 16.84; C193 4.06 10.99 17.35; C194 5.44 11.44 17.76; N195 3.02 11.79 17.38; C196 3.25 13.21 17.74; C197 3.10 13.40 19.25; C198 2.29 14.10 16.98; H199 5.24 7.43 18.99; H200 4.90 9.13 19.34; H201 3.57 8.04 18.92; H202 5.84 8.85 17.03; H203 4.55 7.65 15.30; H204 3.38 7.12 16.52; H205 5.07 6.57 16.60; H206 5.86 12.03 16.94; H207 6.10 10.59 17.92; H208 5.42 12.05 18.66; H209 4.26 13.50 17.44; H210 3.80 12.79 19.81; H211 3.26 14.45 19.52; H212 2.09 13.11 19.55; H213 1.26 13.90 17.27; H214 2.51 15.16 17.19; H215 2.38 13.94 15.90"}, "notes_on_the_results": {"doubts": ["In saddle 2 the molecule comes within 2.9 Å of its periodic image, so the values are those of a crowded layer."]}, "run_times": ["search for the step's paths with the learned potential PET-MAD and D3(BJ) (215 atoms): 9,420 s on 16 vCPUs (AMD EPYC).", "first guesses at the step's saddles with the learned potential PET-MAD and D3(BJ) (215 atoms): 1,427 s on 16 vCPUs (AMD EPYC).", "searches for saddles and their ends with a learned potential, and not DFT, 3 runs (215 atoms): 19 to 402 s each on one shared H100.", "turning groups about their bonds, with no energies: 6 s on 4 vCPUs (Intel Xeon).", "relaxations with a learned potential, and not DFT, 2 runs (187 to 215 atoms): 41 to 92 s each on one shared H100.", "checks of the proposed structures with the learned potential PET-MAD and D3(BJ), 2 runs (215 atoms): 193 to 1,428 s each on 8 vCPUs (AMD EPYC).", "r²SCAN+rVV10 relaxation in VASP, with the learned potential PET-MAD choosing the steps, 10 runs (159 to 215 atoms): 510 to 3,276 s each on 32 vCPUs (AMD EPYC, Intel Xeon).", "r²SCAN+rVV10 single point in VASP, after a rough start in RPBE, 15 runs (159 to 215 atoms): 347 to 1,774 s each on 32 vCPUs (AMD EPYC, Intel Xeon).", "r²SCAN+rVV10 relaxation in VASP, with no result as it ran out of memory: 580 s on 8 vCPUs (AMD EPYC).", "r²SCAN+rVV10 relaxation of a molecule in VASP, with the learned potential PET-MAD choosing the steps (56 atoms): 650 s on 16 vCPUs (AMD EPYC).", "a single point in VASP, with no result as it ran out of memory, 2 runs: 149 to 159 s each on 8 vCPUs (AMD EPYC).", "r²SCAN+rVV10 single point of a molecule in VASP, after a rough start in RPBE (56 atoms): 1,046 s on 16 vCPUs (Intel Xeon).", "r²SCAN+rVV10 search for saddles and their ends in VASP, with the learned potential PET-MAD choosing the steps, 3 runs (215 atoms): 7,657 to 13,289 s each on 32 vCPUs (AMD EPYC, Intel Xeon).", "search for the lowest product with the learned potential PET-MAD and D3(BJ) (215 atoms): 1,097 s on 16 vCPUs (AMD EPYC).", "r²SCAN+rVV10 relaxation of a molecule in VASP, with the learned potential PET-MAD choosing the steps, 2 runs (28 atoms): 356 to 756 s each on 8 vCPUs (AMD EPYC).", "r²SCAN+rVV10 single point of a molecule in VASP, after a rough start in RPBE, 2 runs (28 atoms): 262 to 317 s each on 8 vCPUs (AMD EPYC).", "rev-vdW-DF2 single point in VASP, after a rough start in RPBE, 7 runs (159 to 215 atoms): 328 to 1,406 s each on 16 vCPUs (AMD EPYC, Intel Xeon).", "RPBE single point in VASP, after a rough start in RPBE, 7 runs (159 to 215 atoms): 274 to 1,124 s each on 16 vCPUs (AMD EPYC, Intel Xeon).", "HSE06-D3(BJ) single point in VASP, after a rough start in RPBE, 7 runs (159 to 215 atoms): 469 to 3,521 s each on 32 vCPUs (AMD EPYC, Intel Xeon).", "rev-vdW-DF2 single point of a molecule in VASP, after a rough start in RPBE (56 atoms): 949 s on 16 vCPUs (AMD EPYC).", "RPBE single point of a molecule in VASP, after a rough start in RPBE, 2 runs (28 to 56 atoms): 84 to 925 s each on 8 vCPUs (AMD EPYC).", "HSE06-D3(BJ) single point of a molecule in VASP, after a rough start in RPBE, 2 runs (28 to 56 atoms): 180 to 1,388 s each on 8 vCPUs (AMD EPYC, Intel Xeon).", "rev-vdW-DF2 single point of a molecule in VASP, after a rough start in RPBE (28 atoms): 132 s on 8 vCPUs (AMD EPYC).", "r²SCAN+rVV10 force constants by finite differences in VASP, 6 runs (159 to 215 atoms): 2,501 to 22,694 s each on 32 vCPUs (AMD EPYC, Intel Xeon).", "r²SCAN+rVV10 force constants by finite differences in VASP, with no result as it ran out of memory: 4,365 s on 8 vCPUs (AMD EPYC).", "r²SCAN+rVV10 force constants by finite differences in VASP (56 atoms): 10,808 s on 16 vCPUs (AMD EPYC).", "r²SCAN+rVV10 force constants by finite differences in VASP (28 atoms): 6,456 s on 8 vCPUs (AMD EPYC)."]}